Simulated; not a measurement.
{"formula": "BiTaO4", "space_group": "Pnna", "property": "relaxed structure and ground state", "method": {"name": "SCAN", "program": "VASP 6.6.1", "in_general": "The crystal is relaxed with density functional theory in VASP, a plane-wave PAW code, using SCAN, a meta-GGA functional, with spin. DFT starts from a learned potential's guess (PET-MAD or PET-OMat) where that lies near the starting structure, and from the starting structure too where the guess goes far. A few collinear magnetic orders are tried wherever a moment survives, and the relaxation keeps the starting symmetry unless such an order lowers it. All this is at 0 K, for perfectly ordered crystals, without zero-point energy, spin–orbit coupling, a Hubbard U or long-range dispersion forces. VASP gives the energies, forces and stresses, and our own optimiser moves the atoms and the cell, with the stress corrected for the finite cutoff.", "caveats": ["Spin–orbit coupling, which is left out, may narrow this gap. In our tests on 266 insulators with bismuth, pooled over methods from PBE and r²SCAN to hybrids and G₀W₀, it took 0.45 eV off the gap in the median, and up to 1.7."]}, "values": {"volume_Å3_per_atom": 13.77, "density_g_per_cm3": 9.12, "formation_energy_eV_per_atom": -2.336, "band_gap_eV": 3.38, "least_direct_gap_eV": 3.4, "magnetic_order": "none"}, "structure": {"cell": {"a": 5.661, "b": 11.731, "c": 4.977}, "sites": [["Bi", "4c", 0.25, 0, 0.223], ["Ta", "4d", 0.6415, 0.25, 0.25], ["O", "8e", 0.085, 0.0979, 0.9114], ["O", "8e", 0.1412, 0.6957, 0.0053]], "relaxed_in": "SCAN", "starting_structure": "a measured one from the Crystallography Open Database", "before_relaxation": {"space_group": "Pnna", "cell": {"a": 5.638, "b": 11.773, "c": 4.961}, "sites": [["Bi", "4c", 0.25, 0, 0.2208], ["Ta", "4d", 0.6371, 0.25, 0.25], ["O", "8e", 0.081, 0.093, 0.906], ["O", "8e", 0.136, 0.697, 0.037]]}}, "measured": ["Measured at an unlisted temperature: a = 5.638 Å, b = 11.773 Å and c = 4.961 Å (Lee et al., Journal of Solid State Chemistry 174, 310, 2003; COD 1532721). The relaxed volume is 0.4% larger. In the measured cell, the relaxed fractional coordinates put every atom within 0.17 Å of its measured place."], "notes_on_the_results": {"notes": ["Relaxed BiTaO₄: space group Pnna, 24 atoms in the primitive cell, 13.77 Å³ per atom, 9.12 g/cm³", "Neighbours: Bi has 6 O (2 at 2.14, 2 at 2.32 and 2 at 2.73 Å). Ta has 6 O (2 at 1.88, 2 at 1.98 and 2 at 2.11 Å) [TaO₆ octahedron, uneven bonds, angles 81 to 98°]. O1 has 1 Ta at 1.98 Å and 2 Bi at 2.14 and 2.32 Å. O2 has 2 Ta at 1.88 and 2.11 Å (142° apart) and 1 Bi at 2.73 Å. The shortest Bi–Bi distance is 3.60 Å, Bi–Ta 3.68 Å and Ta–Ta 3.77 Å.", "DFT ends in this structure both from the starting structure and from a learned potential's guess.", "Formation energy: −2.336 eV per atom, from rhombohedral Bi (space group R-3m), bcc Ta (space group Im-3m) and O₂ molecules.", "Magnetism: no moments survive from a start with parallel spins.", "Band gap (SCAN): 3.38 eV, indirect, from Γ to a point near k = (0.18, 0, 0). At their nearest, the two edges' k-points lie 0.20 Å⁻¹ apart. The least direct gap is 3.40 eV, at Γ. Spin–orbit coupling, which is left out, may narrow this gap. In our tests on 266 insulators with bismuth, pooled over methods from PBE and r²SCAN to hybrids and G₀W₀, it took 0.45 eV off the gap in the median, and up to 1.7. Here k is in the reciprocal axes of the conventional cell."]}, "run_times": {"this_calculation": ["VASP, SCAN single point, 2 runs (24 atoms, 18 k-points, spin-polarised, light settings): 12 to 14 min each on 4 vCPUs (Intel Xeon).", "VASP, SCAN single point (24 atoms, 60 k-points): 4.2 min on 16 vCPUs (Intel Xeon).", "The learned potential PET-OMat, finite-difference Hessian to precondition DFT's relaxation, 2 runs (24 atoms): 11 s each on 4 vCPUs (AMD EPYC).", "VASP, SCAN relaxation, 2 runs (24 atoms): 8.5 min (18 k-points, 5 steps) and 18 min (12 k-points, 9 steps) on 16 vCPUs.", "VASP, SCAN single point with band energies (24 atoms, 24 k-points, bands at 81 k-points): 10 min on 16 vCPUs (AMD EPYC).", "Together these used 13 vCPU-hours."]}}